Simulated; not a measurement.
{"formula": "La3Pt", "space_group": "Pnma", "property": "orbital make-up of the electronic states", "method": {"name": "r²SCAN, with Löwdin's projections of the states", "program": "our DFT code", "known_error": "In our tests on 61 crystals, our DFT code and VASP agreed within 0.05 eV on a centre and 1 point on a share nine times in ten, but another choice of orbitals often changes a share by 10 to 60% of itself, and typically moves a centre by 0.1 eV, or by 0.3 for an early metal's d and 0.7 for a metal's p."}, "notes": ["Our DFT code projects the states on free atoms' orbitals, made orthogonal by Löwdin's method, and our own script averages over energy, so counts and shares are approximate.", "A shell's centre is the mean energy of the middle 80% of its filled states, over all its element's atoms, and its marks are the means around their 10% and 90% points. Its count includes its share of the bonds, so a formally empty shell has one too.", "Energies are from the Fermi level, and states are counted down to −12 eV, or −17 for La 5d. A shell may have gaps between its marks, so its centre is a mean and needn't be a level. Weight in a distant band can pull a mark far out, and the centre too.", "Densities of states are of both spins, and are converged to about 5%, except beside narrow peaks and in dips. Those at the Fermi level are averaged over about 0.1 eV, so beside a steep edge they take in its tail.", "The rest of the states lies in shells that aren't named, such as most elements' outer s, or in no orbital, as between the atoms. Most metals' empty p shells aren't projected on, so their neighbours' counts and shares take in part of that weight.", "The d shell of La is wide enough to take in part of the neighbours' states, so its weight in the filled states and at the Fermi level can be too high.", "The f shell of La is empty in the free atom, so its count is mixed in from other states, and its weight in the filled states and at the Fermi level depends much on the projection.", "These states are calculated without spin–orbit coupling, which would split Pt 5d."], "values": {"filled_shells": {"La 5d": {"electrons_per_atom": 2.2, "centre_eV": -1.43, "lower_mark_eV": -3.9, "upper_mark_eV": -0.2}, "La 4f": {"electrons_per_atom": 0.1, "centre_eV": -1.66, "lower_mark_eV": -3.8, "upper_mark_eV": -0.1}, "Pt 5d": {"electrons_per_atom": 8.8, "centre_eV": -3.66, "lower_mark_eV": -4.0, "upper_mark_eV": -3.3}}, "states_at_the_fermi_level_per_eV_per_atom": 0.84, "mean_states_per_eV_per_atom_in_ranges_from_the_fermi_level": {"−1.5 to 0 eV": 1.0, "−0.3 to 0 eV": 1.11, "0 to 0.3 eV": 1.13, "0 to 1.5 eV": 1.48}, "shares_at_the_fermi_level_percent": {"La 5d": 76, "La 4f": 8, "Pt 5d": 3, "the rest": 13}, "states_at_the_fermi_level_per_eV_per_atom_of_its_element": {"La 5d": 0.85, "La 4f": 0.088, "Pt 5d": 0.1}}, "structure": {"cell": {"a": 7.332, "b": 10.334, "c": 6.804}, "sites": [["La", "4c", 0.0259, 0.25, 0.1448], ["La", "8d", 0.1668, 0.0629, 0.6753], ["Pt", "4c", 0.3744, 0.25, 0.9298]], "relaxed_in": "r²SCAN", "starting_structure": "a calculated one from the Open Quantum Materials Database"}, "ground_state": {"method": "r²SCAN", "program": "our DFT code", "energy_above_hull_meV_per_atom": 9, "magnetic_order": "none"}, "notes_on_the_results": {"notes": ["Within 1.5 eV of the Fermi level the density of states, per eV and atom and averaged over about 0.1 eV, is highest (2.24) at the upper end of that range. Within 1.5 eV of the Fermi level it is lowest (0.53) at the lower end of that range."]}, "run_times": {"this_property": ["Our DFT code, r²SCAN single point with density of states (16 atoms, 100 k-points, 630-point k-mesh for the density of states): 82 s on 16 vCPUs (Intel Xeon)."]}}